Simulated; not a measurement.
{"formula": "In9SnTe6", "space_group": "I4/m", "property": "electric field gradients and quadrupole couplings", "method": {"name": "r²SCAN+rVV10", "program": "dft", "known_error": "In our tests on 74 crystals, 83 quadrupole couplings of various elements lay typically 10% from the measured ones, and within 25% four times in five, though small ones can be far off."}, "notes": ["The gradients are for atoms at rest. Vzz is the tensor's principal value of largest size. A coupling is the size of eQVzz/h, for the isotope's tabulated quadrupole moment Q (Stone, IAEA, INDC(NDS)-0833, 2021). A site's number counts its element's sites in the structure's order.", "Spin–orbit coupling is left out, which can move the gradients at and beside In, Sn and Te. In our tests it moved some heavy elements' by next to nothing, and Bi's in Bi₂Se₃ by over half."], "caution": "Some of these results are doubtful; see the notes after them.", "values": {"sites": {"In1": {"Vzz_1e21_V_per_m2": -5.56, "asymmetry": 0.0, "Vzz_axis": "along c (towards a neighbouring Te)", "isotope": "115In", "quadrupole_coupling_size_MHz": 104, "highest_NQR_line_MHz": 17.3}, "In2": {"Vzz_1e21_V_per_m2": -4.23, "asymmetry": 0.71, "Vzz_axis": "at 20° to its shortest bond (to Te)", "isotope": "115In", "quadrupole_coupling_size_MHz": 79.1, "highest_NQR_line_MHz": 12.6}, "Sn": {"Vzz_1e21_V_per_m2": -5.83, "asymmetry": 0.0}, "Te1": {"Vzz_1e21_V_per_m2": 14.3, "asymmetry": 0.0}, "Te2": {"Vzz_1e21_V_per_m2": 3.58, "asymmetry": 0.7}}}, "structure": {"cell": {"a": 8.759, "c": 12.499}, "sites": [["In", "2a", 0, 0, 0], ["In", "16i", 0.1199, 0.3292, 0.333], ["Sn", "2b", 0, 0, 0.5], ["Te", "4e", 0, 0, 0.2529], ["Te", "8h", 0.1693, 0.3411, 0]], "relaxed_in": "r²SCAN+rVV10", "starting_structure": "a calculated one, made by putting other elements into a structure from the Materials Project or the Crystallography Open Database and relaxing it with the learned potential PET-OMat"}, "ground_state": {"method": "r²SCAN+rVV10", "program": "dft", "energy_above_hull_meV_per_atom": 91, "magnetic_order": "none"}, "notes_on_the_results": {"notes": ["By Löwdin's projections, In1's p orbital along the axis of Vzz holds 0.50 electrons, and the two across it 0.42 each on average; In2's p orbital along the axis of Vzz holds 0.50 electrons, and the two across it 0.45 each on average. These counts move charge from anions to cations, so they compare only between sites with like neighbours, and to about 0.03 electron. In our tests an imbalance of under 0.2 electron followed the gradient poorly.", "At Sn, Te1 and Te2, a coarser mesh of k-points may change the gradient by up to a quarter, or by 0.04 × 10²¹ V/m² where it is small."]}, "run_times": {"this_property": ["r²SCAN+rVV10 single point with electric field gradients, 2 runs (16 atoms): 15 s (200 k-points) and 18 s (432 k-points) on 16 vCPUs (AMD EPYC).", "r²SCAN+rVV10 single point (16 atoms, 200 k-points): 21 s on 16 vCPUs (AMD EPYC).", "Together these used 14 vCPU-minutes."]}}